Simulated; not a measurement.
{"material": "HfSe₃ on MoS₂", "family": "stacked monolayers of unlike semiconductors", "design": {"first": "MoS2", "second": "HfSe3"}, "what": "The band offsets of one monolayer on another. The barrier for an electron is the second sheet's conduction edge less the first's, and for a hole the first's valence edge less the second's. Where a sheet's two faces are of different elements, the one named last faces the other sheet. A polar sheet's free structure may be given either way up. No sheet's stability was tested. Structures are Cartesian, in Å.", "method": "Each free sheet is relaxed in r²SCAN+rVV10 within its structure type, after a rough relaxation in PBEsol. Its band edges against the vacuum are HSE06's, with r²SCAN's shift by spin–orbit coupling. A slightly strained common cell, relaxed in r²SCAN+rVV10, adds the dipole that joining makes. It stands for a twisted or incommensurate stack, on which the spacing and binding depend. The sheets' mixing of states and screening of each other are left out, as are excitons, and an alloy is one ordered cell. All is in VASP, without spin polarisation.", "check_against_measurements": {"summary": "No barrier for electrons was scored against a measurement in this family. Five between dichalcogenides of Mo, W or Pt were missed by 0.07 eV on average (Baranowski 2017, Li 2021, Catanzaro 2023, Zhao 2024, Zhang 2025). The one that was found for another sheet, from MoS₂ into BN, is converted from two measurements for holes that disagree (Xing 2020, Huberich 2026), and the calculation is 1.3 eV under their mean. The barrier for holes failed its check, mostly through doubtful measurements that it missed by up to 2.8 eV, as from WSe₂ into SnS₂ (Zribi 2019). It was 0.4 to 0.5 eV too small into BN from three dichalcogenides (Ulstrup 2019, Sushko 2020, Magorrian 2022), and 0.4 too large from MoSe₂ into PbI₂ (Xiao 2020). From WS₂ into GaS it is 0.97 eV, against 0.58 for stoichiometric GaS and 0.92 for a sulphur-poor film (Lu 2021). The least change below is a guess from those misses. No binding energy was checked.", "properties": {"barrier for electrons": {"bar": "unchecked", "least_change_taken_as_resolved": "0.6 eV"}}, "failed": {"barrier for holes": "an error in a change of 1.12 eV, against a bar of 0.35 and 1.07 for predicting no change, mostly through three doubtful measurements among nine"}}, "caution": "Some of these results are doubtful; see the notes after them.", "first": {"name": "MoS2", "formula": "MoS2", "structure_type": "trigonal prisms, like MoS₂", "edges_against_the_facing_vacuum_eV": {"r2SCAN": {"valence": -6.111, "conduction": -4.344}, "HSE06": {"valence": -6.361, "conduction": -4.207}, "HSE06_with_spin_orbit_shift": {"valence": -6.286, "conduction": -4.212}}, "edges_in_this_cell's_zone": ["K", "K"], "gap_eV": 2.074, "least_direct_gap_eV": 2.074, "vacuum_rise_from_far_to_facing_side_eV": 0.0, "before_relaxing": {"symbols": ["S", "Mo", "S"], "cell": [[3.1571, 0.0, 0.0], [-1.57855, 2.734129, 0.0], [0.0, 0.0, 17.153204]], "positions": [[-0.0, 1.822753, 7.0], [0.0, 0.0, 8.576602], [-0.0, 1.822753, 10.153204]]}, "relaxed": {"symbols": ["S", "Mo", "S"], "cell": [[3.174149, 0.0, 0.0], [-1.587075, 2.748894, 0.0], [0.0, 0.0, 17.111484]], "positions": [[-0.0, 1.832596, 7.0], [-0.0, 0.0, 8.555742], [-0.0, 1.832596, 10.111484]]}}, "second": {"name": "HfSe3", "formula": "HfSe3", "structure_type": "chains of trigonal prisms, like ZrSe₃", "edges_against_the_facing_vacuum_eV": {"r2SCAN": {"valence": -5.581, "conduction": -4.835}, "HSE06": {"valence": -5.812, "conduction": -4.623}, "HSE06_with_spin_orbit_shift": {"valence": -5.667, "conduction": -4.614}}, "edges_in_this_cell's_zone": ["Γ", "0.60 Å⁻¹ from Γ"], "gap_eV": 1.053, "least_direct_gap_eV": 1.245, "vacuum_rise_from_far_to_facing_side_eV": 0.0, "before_relaxing": {"symbols": ["Se", "Hf", "Se", "Se", "Hf", "Se", "Se", "Se"], "cell": [[3.7495, 0.0, 0.0], [0.0, 5.448172, 0.0], [0.0, 0.0, 20.192354]], "positions": [[2.812125, 4.730988, 7.0], [0.937375, 3.537263, 8.615598], [2.812125, 2.343537, 7.0], [2.812125, 3.537263, 10.597301], [2.812125, 0.813177, 11.576756], [0.937375, 0.813177, 9.595053], [0.937375, 5.067623, 13.192354], [0.937375, 2.006902, 13.192354]]}, "relaxed": {"symbols": ["Se", "Hf", "Se", "Se", "Hf", "Se", "Se", "Se"], "cell": [[3.722391, 0.0, 0.0], [0.0, 5.417273, 0.0], [0.0, 0.0, 20.156427]], "positions": [[2.791793, 4.696473, 7.0], [0.930598, 3.517202, 8.612925], [2.791793, 2.337931, 7.0], [2.791793, 3.517202, 10.576239], [2.791793, 0.808565, 11.543501], [0.930598, 0.808565, 9.580187], [0.930598, 5.046568, 13.156427], [0.930598, 1.987836, 13.156427]]}}, "alignment": "type I, with both carriers lowest in HfSe₃", "barriers_from_first_into_second_eV": {"electron": -0.501, "hole": -0.52}, "stack": {"principal_strains": [[0.0006, -0.019], [0.0201, -0.0006]], "spacing_A": 3.478, "rigid_binding_meV_per_A2": 17.34, "rise_of_second_sheet_by_the_dipole_eV": -0.099, "before_relaxing": {"symbols": ["S", "Mo", "S", "S", "Mo", "S", "S", "Mo", "S", "S", "Mo", "S", "S", "Mo", "S", "S", "Mo", "S", "S", "Mo", "S", "S", "Mo", "S", "S", "Mo", "S", "S", "Mo", "S", "S", "Mo", "S", "S", "Mo", "S", "Se", "Hf", "Se", "Se", "Hf", "Se", "Se", "Se", "Se", "Hf", "Se", "Se", "Hf", "Se", "Se", "Se", "Se", "Hf", "Se", "Se", "Hf", "Se", "Se", "Se", "Se", "Hf", "Se", "Se", "Hf", "Se", "Se", "Se", "Se", "Hf", "Se", "Se", "Hf", "Se", "Se", "Se"], "cell": [[9.366126, 0.0, 0.0], [-3.267466, 10.974262, 0.0], [0.0, 0.0, 26.606911]], "positions": [[4.598232, 6.401653, 7.0], [4.573995, 8.230696, 8.555742], [4.598232, 6.401653, 10.111484], [6.195609, 3.658087, 7.0], [6.171372, 5.487131, 8.555742], [6.195609, 3.658087, 10.111484], [7.792986, 0.914522, 7.0], [7.768749, 2.743565, 8.555742], [7.792986, 0.914522, 10.111484], [1.47619, 6.401653, 7.0], [1.451953, 8.230696, 8.555742], [1.47619, 6.401653, 10.111484], [3.073567, 3.658087, 7.0], [3.04933, 5.487131, 8.555742], [3.073567, 3.658087, 10.111484], [4.670944, 0.914522, 7.0], [4.646707, 2.743565, 8.555742], [4.670944, 0.914522, 10.111484], [3.000855, 9.145218, 7.0], [6.244084, 0.0, 8.555742], [3.000855, 9.145218, 10.111484], [-1.645852, 6.401653, 7.0], [-1.670089, 8.230696, 8.555742], [-1.645852, 6.401653, 10.111484], [-0.048475, 3.658087, 7.0], [-0.072712, 5.487131, 8.555742], [-0.048475, 3.658087, 10.111484], [1.548902, 0.914522, 7.0], [1.524665, 2.743565, 8.555742], [1.548902, 0.914522, 10.111484], [-0.121187, 9.145218, 7.0], [3.122042, 0.0, 8.555742], [-0.121187, 9.145218, 10.111484], [6.122897, 9.145218, 7.0], [0.0, 0.0, 8.555742], [6.122897, 9.145218, 10.111484], [3.753051, 3.497642, 19.606911], [4.607238, 5.55065, 17.993986], [2.368468, 5.408807, 19.606911], [3.06076, 4.453224, 16.030672], [1.470654, 6.648077, 15.06341], [3.017132, 7.745503, 17.026724], [5.505052, 4.31138, 13.450484], [3.709423, 6.78992, 13.450484], [3.665797, 10.082199, 19.606911], [7.787449, 1.160945, 17.993986], [5.54868, 1.019102, 19.606911], [2.973505, 11.037781, 16.030672], [4.650865, 2.258372, 15.06341], [6.197343, 3.355798, 17.026724], [5.417798, 10.895937, 13.450484], [6.889634, 2.400216, 13.450484], [0.660094, 1.302789, 19.606911], [1.514281, 3.355798, 17.993986], [8.641637, 3.213954, 19.606911], [-0.032198, 2.258372, 16.030672], [7.743822, 4.453225, 15.06341], [-0.075825, 5.55065, 17.026724], [2.412095, 2.116527, 13.450484], [0.616466, 4.595068, 13.450484], [0.572839, 7.887346, 19.606911], [1.427026, 9.940355, 17.993986], [-0.811743, 9.798511, 19.606911], [-0.119452, 8.842929, 16.030672], [-1.709558, 11.037782, 15.06341], [3.104386, 1.160946, 17.026724], [2.324841, 8.701085, 13.450484], [3.796677, 0.205363, 13.450484], [6.846008, 5.692494, 19.606911], [-1.665931, 7.745502, 17.993986], [5.461425, 7.603659, 19.606911], [6.153717, 6.648076, 16.030672], [4.563611, 8.842929, 15.06341], [6.110089, 9.940355, 17.026724], [-0.768116, 6.506232, 13.450484], [6.80238, 8.984773, 13.450484]]}, "relaxed": {"symbols": ["S", "Mo", "S", "S", "Mo", "S", "S", "Mo", "S", "S", "Mo", "S", "S", "Mo", "S", "S", "Mo", "S", "S", "Mo", "S", "S", "Mo", "S", "S", "Mo", "S", "S", "Mo", "S", "S", "Mo", "S", "S", "Mo", "S", "Se", "Hf", "Se", "Se", "Hf", "Se", "Se", "Se", "Se", "Hf", "Se", "Se", "Hf", "Se", "Se", "Se", "Se", "Hf", "Se", "Se", "Hf", "Se", "Se", "Se", "Se", "Hf", "Se", "Se", "Hf", "Se", "Se", "Se", "Se", "Hf", "Se", "Se", "Hf", "Se", "Se", "Se"], "cell": [[9.366126, 0.0, 0.0], [-3.267466, 10.974262, 0.0], [0.0, 0.0, 26.741398]], "positions": [[4.598111, 6.401187, 7.001811], [4.57177, 8.226088, 8.565899], [4.606402, 6.399965, 10.131795], [6.196614, 3.65716, 7.0], [6.168949, 5.482563, 8.564023], [6.199327, 3.658377, 10.128967], [7.793345, 0.915682, 7.000631], [7.766135, 2.739493, 8.565275], [7.794332, 0.91995, 10.133243], [1.476369, 6.404558, 7.009595], [1.449299, 8.228461, 8.575877], [1.478951, 6.405714, 10.146053], [3.070952, 3.66029, 7.009143], [3.04631, 5.48547, 8.573844], [3.075866, 3.664245, 10.143517], [4.669225, 0.91615, 7.006844], [4.642615, 2.742758, 8.570099], [4.674496, 0.920573, 10.137107], [3.000772, 9.145645, 7.005406], [6.242079, -0.001026, 8.568931], [3.008092, 9.148703, 10.132806], [-1.642104, 6.404744, 7.005479], [-1.673369, 8.229078, 8.572422], [-1.65112, 6.402463, 10.133829], [-0.042422, 3.659491, 7.00834], [-0.075256, 5.484658, 8.575435], [-0.052388, 3.656192, 10.138378], [1.553691, 0.91689, 7.009479], [1.522668, 2.739744, 8.578113], [1.549152, 0.910087, 10.143477], [-0.118321, 9.146445, 7.009029], [3.119941, -0.004596, 8.576404], [-0.120693, 9.144153, 10.146345], [6.124808, 9.147509, 7.003211], [-0.003992, -0.001139, 8.568607], [6.118213, 9.149551, 10.130721], [3.750657, 3.49754, 19.739655], [4.607319, 5.551132, 18.14353], [2.37063, 5.409407, 19.741233], [3.061316, 4.452026, 16.193186], [1.47062, 6.647836, 15.214574], [3.018106, 7.745022, 17.161858], [5.506638, 4.315465, 13.614889], [3.701474, 6.790317, 13.615085], [3.663371, 10.082249, 19.739647], [7.787604, 1.161363, 18.143198], [5.550828, 1.019853, 19.741247], [6.241349, 0.063113, 16.191764], [4.65014, 2.258001, 15.208004], [6.197304, 3.354486, 17.159039], [5.423988, 10.890964, 13.60492], [6.885118, 2.401638, 13.604506], [0.657739, 1.302685, 19.73957], [1.514205, 3.356271, 18.143411], [-0.722293, 3.214441, 19.741398], [-0.03188, 2.257737, 16.191936], [7.745239, 4.452987, 15.208737], [-0.077247, 5.548879, 17.161376], [2.417115, 2.119113, 13.610161], [0.619268, 4.597014, 13.616212], [0.570458, 7.887286, 19.739634], [1.427472, 9.940772, 18.143641], [-0.809551, 9.799226, 19.74137], [-0.119573, 8.842419, 16.194596], [1.558017, 0.063497, 15.210691], [3.104656, 1.160296, 17.15961], [2.318157, 8.700468, 13.62311], [3.786916, 0.198998, 13.615042], [6.843568, 5.692297, 19.73963], [-1.666018, 7.745901, 18.143869], [5.46363, 7.604276, 19.741347], [6.154105, 6.647158, 16.192715], [4.56306, 8.842401, 15.210015], [6.109032, 9.939628, 17.160398], [-0.758261, 6.511183, 13.620424], [-2.559564, 8.980184, 13.624903]]}}, "notes_on_the_results": {"warnings": ["One barrier is too near zero for this method to settle the type of alignment."]}, "run_times": ["r²SCAN+rVV10 relaxation of a free sheet in VASP, on 10×10 k-points (3 atoms): 214 s on 16 vCPUs (AMD EPYC).", "r²SCAN and HSE06 bands of a free sheet in VASP, on 18×18 k-points (3 atoms): 207 s on 16 vCPUs (AMD EPYC).", "r²SCAN bands of a free sheet with spin–orbit coupling in VASP, on 36×36 k-points (3 atoms): 238 s on 16 vCPUs (AMD EPYC).", "r²SCAN+rVV10 relaxation of a free sheet in VASP, on 9×6 k-points (8 atoms): 1,278 s on 16 vCPUs (Intel Xeon).", "r²SCAN and HSE06 bands of a free sheet in VASP, on 12×10 k-points (8 atoms): 581 s on 60 vCPUs (AMD EPYC).", "r²SCAN bands of a free sheet with spin–orbit coupling in VASP, on 12×10 k-points (8 atoms): 486 s on 60 vCPUs (Intel Xeon).", "r²SCAN+rVV10 search for the stack's spacing in VASP, on 3×2 k-points (76 atoms): 753 s on 60 vCPUs (Intel Xeon).", "r²SCAN+rVV10 relaxation of the stack in VASP, on 3×2 k-points (76 atoms): 918 s on 60 vCPUs (Intel Xeon).", "r²SCAN+rVV10 energy and dipole of the stack in VASP, on 3×2 k-points (76 atoms): 388 s on 60 vCPUs (Intel Xeon).", "r²SCAN+rVV10 energy and dipole of the stack's lower sheet in VASP, on 3×2 k-points (36 atoms): 365 s on 60 vCPUs (AMD EPYC).", "r²SCAN+rVV10 energy and dipole of the stack's upper sheet in VASP, on 3×2 k-points (40 atoms): 413 s on 60 vCPUs (Intel Xeon)."]}